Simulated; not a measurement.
{"formula": "C4H4BaO6", "space_group": "P2_12_12_1", "property": "electric field gradients and quadrupole couplings", "method": {"name": "r²SCAN+rVV10", "program": "dft", "known_error": "In our tests on 74 crystals, 83 quadrupole couplings of various elements lay typically 10% from the measured ones, and within 25% four times in five, though small ones can be far off."}, "notes": ["The gradients are for atoms at rest. Vzz is the tensor's principal value of largest size. A coupling is the size of eQVzz/h, for the isotope's tabulated quadrupole moment Q (Stone, IAEA, INDC(NDS)-0833, 2021). A site's number counts its element's sites in the structure's order.", "Our tests had no ²H. Where water or a CH₃, NH₃ or NH₄ group turns, a measured coupling is an average, and can be far smaller.", "The remaining notes are on the crystal's structure and ground state.", "The gap in r²SCAN+rVV10 is typically 20 to 30% too narrow, by our tests."], "caution": "Some of these results are doubtful; see the notes after them.", "structure": {"cell": {"a": 8.219, "b": 8.281, "c": 8.922}, "sites": [["Ba", "4a", 0.091, 0.2205, 0.2663], ["H", "4a", 0.008, 0.853, 0.8381], ["H", "4a", 0.0314, 0.6092, 0.7207], ["H", "4a", 0.1162, 0.8634, 0.4757], ["H", "4a", 0.1171, 0.6167, 0.977], ["C", "4a", 0.038, 0.0355, 0.6998], ["C", "4a", 0.0666, 0.5009, 0.9391], ["C", "4a", 0.1822, 0.1357, 0.6409], ["C", "4a", 0.2175, 0.3974, 0.9117], ["O", "4a", 0.0315, 0.9421, 0.4423], ["O", "4a", 0.0948, 0.8939, 0.7701], ["O", "4a", 0.1443, 0.2652, 0.5732], ["O", "4a", 0.1766, 0.9167, 0.1561], ["O", "4a", 0.1804, 0.5468, 0.3206], ["O", "4a", 0.2317, 0.2687, 0.9862]], "relaxed_in": "r²SCAN+rVV10", "starting_structure": "a measured one from the Crystallography Open Database"}, "values": {"sites": {"Ba": {"Vzz_1e21_V_per_m2": -7.95, "asymmetry": 0.34, "isotope": "137Ba", "quadrupole_coupling_size_MHz": 45.3, "highest_NQR_line_MHz": 23.1}, "H1": {"Vzz_1e21_V_per_m2": 2.76, "asymmetry": 0.19, "isotope": "2H", "quadrupole_coupling_size_MHz": 0.191, "highest_NQR_line_MHz": 0.152}, "H2": {"Vzz_1e21_V_per_m2": 2.59, "asymmetry": 0.08, "isotope": "2H", "quadrupole_coupling_size_MHz": 0.179, "highest_NQR_line_MHz": 0.138}, "H3": {"Vzz_1e21_V_per_m2": 2.73, "asymmetry": 0.15, "isotope": "2H", "quadrupole_coupling_size_MHz": 0.188, "highest_NQR_line_MHz": 0.148}, "H4": {"Vzz_1e21_V_per_m2": 2.49, "asymmetry": 0.13, "isotope": "2H", "quadrupole_coupling_size_MHz": 0.172, "highest_NQR_line_MHz": 0.135}, "C1": {"Vzz_1e21_V_per_m2": 3.24, "asymmetry": 0.39}, "C2": {"Vzz_1e21_V_per_m2": 3.6, "asymmetry": 0.28}, "C3": {"Vzz_1e21_V_per_m2": 3.97, "asymmetry": 0.26}, "C4": {"Vzz_1e21_V_per_m2": 3.94, "asymmetry": 0.33}, "O1": {"Vzz_1e21_V_per_m2": 15.6, "asymmetry": 0.88, "Vzz_axis": "at 45° to the line to its nearest atom, an H", "isotope": "17O", "quadrupole_coupling_size_MHz": 9.65, "highest_NQR_line_MHz": 2.6}, "O2": {"Vzz_1e21_V_per_m2": 15.7, "asymmetry": 0.99, "isotope": "17O", "quadrupole_coupling_size_MHz": 9.69, "highest_NQR_line_MHz": 2.57}, "O3": {"Vzz_1e21_V_per_m2": -12.1, "asymmetry": 0.67, "Vzz_axis": "at 89° to its shortest bond (to C)", "isotope": "17O", "quadrupole_coupling_size_MHz": 7.48, "highest_NQR_line_MHz": 2.09}, "O4": {"Vzz_1e21_V_per_m2": -13.1, "asymmetry": 0.4, "Vzz_axis": "at 89° to its shortest bond (to C)", "isotope": "17O", "quadrupole_coupling_size_MHz": 8.12, "highest_NQR_line_MHz": 2.37}, "O5": {"Vzz_1e21_V_per_m2": -11.8, "asymmetry": 0.65, "Vzz_axis": "at 90° to its shortest bond (to C)", "isotope": "17O", "quadrupole_coupling_size_MHz": 7.31, "highest_NQR_line_MHz": 2.05}, "O6": {"Vzz_1e21_V_per_m2": -12.3, "asymmetry": 0.59, "Vzz_axis": "at 88° to its shortest bond (to C)", "isotope": "17O", "quadrupole_coupling_size_MHz": 7.61, "highest_NQR_line_MHz": 2.16}}}, "ground_state": {"method": "r²SCAN+rVV10", "program": "dft", "energy_above_hull_meV_per_atom": 127, "magnetic_order": "none"}, "notes_on_the_results": {"notes": ["By Löwdin's projections, O1's p orbital along the axis of Vzz holds 1.34 electrons, and the two across it 1.77 each on average; O2's p orbital along the axis of Vzz holds 1.34 electrons, and the two across it 1.78 each on average; O4's p orbital along the axis of Vzz holds 1.81 electrons, and the two across it 1.50 each on average. These counts move charge from anions to cations, so they compare only between sites with like neighbours, and to about 0.03 electron. In our tests such counts followed large changes of a gradient, but not always those of about 10%.", "Where the asymmetry is near 1, Vzz's sign and axis say little."]}, "run_times": {"this_property": ["r²SCAN+rVV10 single point with electric field gradients (60 atoms, 72 k-points): 32 s on 16 vCPUs (AMD EPYC).", "r²SCAN+rVV10 single point (60 atoms, 72 k-points): 63 s on 16 vCPUs (AMD EPYC).", "Together these used 25 vCPU-minutes."]}}